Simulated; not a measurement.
{"material": "Ag(001) on W₂B(101) (CuAl₂ structure)", "family": "metal films on borides", "design": {"metal": "Ag(001)", "substrate": "W2B(101)"}, "interface": "Ag(001) on W₂B(101) (CuAl₂ structure)", "metal_structure": "fcc", "model": "A clean film on a clean face, at 0 K. It is strained to a common cell with at least six of its atoms to a layer, and never to a smaller one or a multiple of that, even where the two lattices match, so it usually meets the face at many different sites. The work of adhesion is the work to part them, or twice the metal's surface energy if that is less. The contact angle follows from it by the Young–Dupré equation.", "method": "r²SCAN+rVV10 with PAW at 450 eV, in the DFT code. The learned potential PET-MAD searched for the face's reconstruction and the film's placing, and DFT relaxed the lowest that it found, with the ceramic's lower half held and the film's outer layers rigid. There is no dipole correction. Each material's crystal and surface energy, and an insulator's band edges, were calculated once beforehand, and aren't among this design's timed runs.", "check_against_measurements": {"summary": "The work of adhesion was compared with published wetting, mostly read at second hand (Samsonov 1973, Passerone 2006 and 2007, and others). Nearly all is of liquid drops, whose works were divided by 0.78, the median ratio of the liquids' measured tensions to the calculated surface energies. On 18 pairs, changes were 1.21 J/m² off, against 1.36 for predicting none. All 18 were calculated to wet fully, though 13 were measured at over 90°, perhaps on oxidised faces. Each value is then twice the metal's surface energy, whatever the substrate. With one disputed pair, Cu on TiB₂, the method is no better than predicting no change. The height is unchecked. Those pairs are all on TiB₂, ZrB₂ and HfB₂, so the other borides are unchecked, as are films of Sb, Bi and compounds.", "properties": {"work of adhesion": {"bar": "missed, with an error in a change of 1.21 J/m² where at most 0.45 was allowed, and 55% of signs right where 80% were needed", "least_change_taken_as_resolved": "1.3 J/m²"}}}, "work_of_adhesion_J_per_m2": 2.59, "work_to_part_J_per_m2": 2.98, "work_to_part_before_sides_relax_J_per_m2": 3.17, "work_to_part_by_PET_MAD_J_per_m2": 2.32, "given_back_as_sides_relax_J_per_m2": {"film": 0.07, "ceramic": 0.12}, "contact_angle_degrees": 0, "metal_surface_energy_J_per_m2": 1.29, "ceramic_surface_energy_mean_of_both_faces_J_per_m2": 3.9, "first_layer_above_highest_ceramic_atom_angstrom": 2.08, "first_layer_to_nearest_ceramic_atom": {"Ag–W": {"least_angstrom": 2.69, "mean_angstrom": 2.78, "film_atoms": 10, "film_atoms_near_the_least": 10, "near_means_within_angstrom": 0.35}, "Ag–B": {"least_angstrom": 2.4, "mean_angstrom": 3.04, "film_atoms": 10, "film_atoms_near_the_least": 4, "near_means_within_angstrom": 0.35}}, "in_the_top_angstrom_of_a_cell_of_the_bare_face": "2 W and 1 B", "area_angstrom2": 81.1, "film_principal_strains": [0.0139, -0.0369], "angle_as_laid_between_film_shortest_in_plane_bond_and_face_shortest_repeat_degrees": 37.2, "k_mesh": [5, 2, 1], "crystals": ["W₂B is indexed in I4/mcm, with a = 5.551 Å, c = 4.748 Å, as DFT relaxed it. It started from the Crystallography Open Database's entry 1511333, which PET-MAD relaxed first."], "structure_relaxed_by_PET_MAD": {"cell_angstrom": [[3.358, 4.42, 0.0], [-11.632, 8.839, 0.0], [0.0, 0.0, 28.717]], "elements": ["W", "W", "W", "W", "B", "B", "B", "B", "W", "W", "W", "W", "W", "W", "W", "W", "B", "B", "B", "B", "W", "W", "W", "W", "W", "W", "W", "W", "B", "B", "B", "B", "W", "W", "W", "W", "W", "W", "W", "W", "B", "B", "B", "B", "W", "W", "W", "W", "W", "W", "W", "W", "B", "B", "B", "B", "W", "W", "W", "W", "W", "W", "W", "W", "B", "B", "B", "B", "W", "W", "W", "W", "Ag", "Ag", "Ag", "Ag", "Ag", "Ag", "Ag", "Ag", "Ag", "Ag", "Ag", "Ag", "Ag", "Ag", "Ag", "Ag", "Ag", "Ag", "Ag", "Ag", "Ag", "Ag", "Ag", "Ag", "Ag", "Ag", "Ag", "Ag", "Ag", "Ag", "Ag", "Ag", "Ag", "Ag", "Ag", "Ag", "Ag", "Ag", "Ag", "Ag"], "positions_angstrom": [[-3.309, 8.253, 5.5], [-7.897, 8.253, 5.5], [2.507, 3.834, 5.5], [-2.08, 3.834, 5.5], [-5.526, 7.701, 5.567], [-10.113, 7.701, 5.567], [0.29, 3.282, 5.567], [-4.297, 3.282, 5.567], [-4.447, 5.588, 5.92], [-5.675, 10.007, 5.92], [-10.263, 10.007, 5.92], [0.141, 5.588, 5.92], [-2.14, 6.293, 7.037], [-6.728, 6.293, 7.037], [-7.956, 10.713, 7.037], [-0.912, 1.873, 7.037], [-6.781, 8.662, 7.468], [-11.368, 8.662, 7.468], [-0.965, 4.243, 7.468], [-5.552, 4.243, 7.468], [-4.476, 8.066, 7.722], [-9.063, 8.066, 7.722], [1.34, 3.646, 7.722], [-3.247, 3.646, 7.722], [-4.463, 5.702, 8.917], [-5.691, 10.122, 8.917], [-10.279, 10.122, 8.917], [0.125, 5.702, 8.917], [-2.171, 5.136, 9.205], [-6.758, 5.136, 9.205], [-7.987, 9.555, 9.205], [-0.942, 0.716, 9.205], [-2.247, 7.495, 9.494], [-6.834, 7.495, 9.494], [-8.063, 11.915, 9.494], [-1.018, 3.076, 9.494], [-4.546, 8.103, 10.74], [-9.134, 8.105, 10.749], [1.27, 3.69, 10.754], [-3.319, 3.69, 10.74], [-3.356, 6.023, 10.984], [-7.939, 6.018, 10.973], [-9.173, 10.444, 10.99], [-2.136, 1.61, 11.008], [-5.66, 5.487, 11.32], [-6.889, 9.915, 11.324], [0.152, 1.076, 11.329], [-1.079, 5.483, 11.323], [-2.361, 7.538, 12.509], [-6.943, 7.541, 12.497], [-8.169, 11.964, 12.515], [-1.125, 3.123, 12.527], [-4.702, 7.01, 12.878], [-5.93, 11.439, 12.911], [1.107, 2.593, 12.917], [-0.11, 6.998, 12.851], [-3.427, 4.967, 13.164], [-4.655, 9.386, 13.15], [-9.263, 9.379, 13.169], [1.156, 4.955, 13.19], [-5.728, 5.539, 14.417], [-6.96, 9.938, 14.402], [0.073, 1.126, 14.46], [-1.131, 5.574, 14.454], [-5.718, 7.846, 14.436], [-6.921, 12.244, 14.471], [0.085, 3.419, 14.495], [-1.167, 7.864, 14.451], [-3.476, 7.407, 14.82], [-7.986, 7.348, 14.831], [-9.215, 11.75, 14.831], [-2.27, 3.002, 14.794], [-15.784, 18.399, 16.745], [-13.17, 16.511, 16.845], [-10.849, 14.804, 17.075], [-8.658, 13.137, 17.144], [-18.101, 20.24, 16.93], [-13.959, 20.503, 16.836], [-11.424, 18.617, 16.728], [-9.038, 16.992, 16.958], [-6.925, 15.222, 17.159], [-16.291, 22.405, 17.009], [-15.91, 20.318, 18.978], [-13.598, 18.545, 18.942], [-11.271, 16.852, 19.03], [-8.936, 15.086, 19.17], [-6.575, 13.251, 19.151], [-17.562, 18.1, 19.029], [-15.27, 16.334, 18.874], [-12.948, 14.618, 19.043], [-10.612, 12.857, 19.167], [-8.258, 11.059, 19.133], [-15.581, 18.359, 21.18], [-13.255, 16.592, 21.18], [-10.928, 14.824, 21.18], [-8.602, 13.056, 21.18], [-17.908, 20.127, 21.18], [-13.902, 20.569, 21.18], [-11.576, 18.801, 21.18], [-9.249, 17.034, 21.18], [-6.923, 15.266, 21.18], [-16.228, 22.337, 21.18], [-15.905, 20.348, 23.218], [-13.578, 18.58, 23.218], [-11.252, 16.813, 23.218], [-8.925, 15.045, 23.218], [-6.599, 13.277, 23.218], [-17.584, 18.138, 23.218], [-15.258, 16.371, 23.218], [-12.931, 14.603, 23.218], [-10.605, 12.835, 23.218], [-8.278, 11.067, 23.218]]}, "structure_relaxed_by_DFT": {"cell_angstrom": [[3.358, 4.42, 0.0], [-11.632, 8.839, 0.0], [0.0, 0.0, 28.717]], "elements": ["W", "W", "W", "W", "B", "B", "B", "B", "W", "W", "W", "W", "W", "W", "W", "W", "B", "B", "B", "B", "W", "W", "W", "W", "W", "W", "W", "W", "B", "B", "B", "B", "W", "W", "W", "W", "W", "W", "W", "W", "B", "B", "B", "B", "W", "W", "W", "W", "W", "W", "W", "W", "B", "B", "B", "B", "W", "W", "W", "W", "W", "W", "W", "W", "B", "B", "B", "B", "W", "W", "W", "W", "Ag", "Ag", "Ag", "Ag", "Ag", "Ag", "Ag", "Ag", "Ag", "Ag", "Ag", "Ag", "Ag", "Ag", "Ag", "Ag", "Ag", "Ag", "Ag", "Ag", "Ag", "Ag", "Ag", "Ag", "Ag", "Ag", "Ag", "Ag", "Ag", "Ag", "Ag", "Ag", "Ag", "Ag", "Ag", "Ag", "Ag", "Ag", "Ag", "Ag"], "positions_angstrom": [[-3.309, 8.253, 5.5], [-7.897, 8.253, 5.5], [2.507, 3.834, 5.5], [-2.08, 3.834, 5.5], [-5.526, 7.701, 5.567], [-10.113, 7.701, 5.567], [0.29, 3.282, 5.567], [-4.297, 3.282, 5.567], [-4.447, 5.588, 5.92], [-5.675, 10.007, 5.92], [-10.263, 10.007, 5.92], [0.141, 5.588, 5.92], [-2.14, 6.293, 7.037], [-6.728, 6.293, 7.037], [-7.956, 10.713, 7.037], [-0.912, 1.873, 7.037], [-6.781, 8.662, 7.468], [-11.368, 8.662, 7.468], [-0.965, 4.243, 7.468], [-5.552, 4.243, 7.468], [-4.476, 8.066, 7.722], [-9.063, 8.066, 7.722], [1.34, 3.646, 7.722], [-3.247, 3.646, 7.722], [-4.463, 5.702, 8.917], [-5.691, 10.122, 8.917], [-10.279, 10.122, 8.917], [0.125, 5.702, 8.917], [-2.171, 5.136, 9.205], [-6.758, 5.136, 9.205], [-7.987, 9.555, 9.205], [-0.942, 0.716, 9.205], [-2.247, 7.495, 9.494], [-6.834, 7.495, 9.494], [-8.063, 11.915, 9.494], [-1.018, 3.076, 9.494], [-4.548, 8.104, 10.734], [-9.134, 8.111, 10.744], [1.266, 3.695, 10.756], [-3.32, 3.689, 10.743], [-3.351, 6.012, 10.957], [-7.942, 6.012, 10.947], [-9.176, 10.441, 10.968], [-2.127, 1.601, 10.98], [-5.667, 5.514, 11.314], [-6.898, 9.939, 11.314], [0.148, 1.097, 11.322], [-1.079, 5.512, 11.322], [-2.371, 7.545, 12.477], [-6.953, 7.544, 12.46], [-8.173, 11.968, 12.478], [-1.128, 3.126, 12.499], [-4.717, 7.035, 12.885], [-5.934, 11.464, 12.903], [1.104, 2.619, 12.909], [-0.135, 7.03, 12.874], [-3.439, 4.973, 13.123], [-4.669, 9.391, 13.104], [-9.265, 9.389, 13.138], [1.147, 4.968, 13.165], [-5.748, 5.531, 14.362], [-6.963, 9.934, 14.346], [0.08, 1.115, 14.404], [-1.163, 5.551, 14.399], [-5.73, 7.84, 14.384], [-6.936, 12.239, 14.434], [0.07, 3.413, 14.469], [-1.177, 7.849, 14.41], [-3.491, 7.421, 14.797], [-7.993, 7.345, 14.797], [-9.233, 11.766, 14.795], [-2.292, 3.015, 14.778], [-15.701, 18.39, 16.725], [-13.154, 16.466, 16.776], [-10.849, 14.754, 16.989], [-8.628, 13.131, 17.062], [-18.074, 20.191, 16.868], [-13.962, 20.546, 16.751], [-11.484, 18.636, 16.694], [-9.117, 17.016, 16.933], [-6.956, 15.255, 17.079], [-16.321, 22.412, 16.912], [-15.915, 20.327, 18.893], [-13.582, 18.547, 18.856], [-11.271, 16.815, 18.95], [-8.948, 15.076, 19.069], [-6.575, 13.25, 19.047], [-17.572, 18.107, 18.932], [-15.27, 16.341, 18.806], [-12.96, 14.602, 18.97], [-10.606, 12.839, 19.077], [-8.271, 11.061, 19.028], [-15.581, 18.358, 21.055], [-13.254, 16.591, 21.055], [-10.928, 14.823, 21.055], [-8.602, 13.055, 21.055], [-17.907, 20.126, 21.055], [-13.902, 20.568, 21.055], [-11.575, 18.8, 21.055], [-9.249, 17.033, 21.055], [-6.922, 15.265, 21.055], [-16.228, 22.336, 21.055], [-15.904, 20.347, 23.092], [-13.578, 18.58, 23.092], [-11.252, 16.812, 23.092], [-8.925, 15.044, 23.092], [-6.599, 13.276, 23.092], [-17.584, 18.138, 23.092], [-15.257, 16.37, 23.092], [-12.931, 14.602, 23.092], [-10.604, 12.834, 23.092], [-8.278, 11.066, 23.092]]}, "work_of_adhesion_is_capped": "The calculated work to part is larger than the metal's own work of cohesion, so the work of adhesion is the latter. The work to part is the interface's, and a margin of under about 0.1 J/m² doesn't settle which would break first.", "run_times": ["search of a film's placings with PET-MAD (112 atoms): 58 s on 16 vCPUs (AMD EPYC).", "r²SCAN+rVV10 relaxation of a slab, 5 runs (40 to 112 atoms): 46 to 802 s each on 16 vCPUs (AMD EPYC, Intel Xeon)."]}